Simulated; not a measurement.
{"formula": "Rb2MnCl6", "space_group": "Fm-3m", "property": "lattice thermal conductivity", "of": {"temperature_K": 600}, "method": {"name": "the phonons' Boltzmann equation with three-phonon, four-phonon and isotope scattering but none by spins, and wave-like tunnelling between branches, on forces from r²SCAN+U+rVV10", "program": "The DFT code, phono3py 4.13 and FourPhonon 1.3, with our own scripts for the force constants", "known_error": "In our tests near 300 K, some in PBEsol, crystals that were too anharmonic for this method or had imaginary modes came out at 0.3 to 4 times the measured value."}, "notes": ["Wavevectors q are in the reciprocal axes of the conventional cell.", "The remaining notes are on the crystal's structure and ground state.", "In our tests on five chlorides and bromides, the gap in r²SCAN with a U was up to 1.5 eV too narrow.", "r²SCAN+U+rVV10 can choose the wrong magnetic order, or give one to a crystal that really has none."], "caution": "Some of these results are doubtful; see the notes after them.", "values": {"conductivity_W_per_m_K": null}, "structure": {"cell": {"a": 9.758}, "sites": [["Rb", "8c", 0.25, 0.25, 0.25], ["Mn", "4a", 0, 0, 0], ["Cl", "24e", 0.235, 0, 0]], "relaxed_in": "r²SCAN+U+rVV10 (U = 1.7 eV on Mn)", "starting_structure": "a measured one from the Crystallography Open Database"}, "ground_state": {"method": "r²SCAN+U+rVV10", "program": "dft", "energy_above_hull_meV_per_atom": 0, "magnetic_order": "antiferromagnetic"}, "notes_on_the_results": {"notes": ["The conductivity isn't settled, since at 600 K the calculated widths of its phonons are on average 11.1% of their frequencies, and we trust this perturbation theory only up to 8%. Without four-phonon scattering, whose calculated rates are unsure once they are so high, the mean width would be 5.4%. The fitted force constants give no imaginary phonon.", "The solution itself came to 0.52 W/(m K), as a mean over directions. That and the figures below may be far off, and count as no values. In our tests, crystals that were too anharmonic mostly came out at 0.4 to 0.9 times their measured conductivities, but CuI at 4 times. The force constants were fitted to the forces in 28 randomly displaced supercells, with Born charges found by perturbation theory with PBEsol+U, on the crystal as relaxed in that, with a U of 3.9 eV on Mn.", "The forces are those of the antiferromagnetic state that was calculated, at 0 K. Its spins then have less symmetry than the crystal, so the fit averages the force constants over their domains, and misses the harmonic forces by 0.9%. Heat that the spins carry is left out, and so is their scattering of phonons. That scattering would lower the lattice's part, above all where the spins are disordered. In our test at 300 K, MnF₂, MnO and MnTe, and NiO and Fe₂O₃ with a U, came out at 0.7 to 1.4 times their measured conductivities, but Cr₂O₃ at 3.4 times.", "The heat capacity is 1.58 MJ/(m³ K). In displacements as large as classical thermal motion's, the cubic forces are 29% of the harmonic ones. The strongest bonds set that figure, which says little of a loosely held atom. Over all the modes, most of which carry little heat, the phonons' widths are on average 11.1% of their frequencies, and would be 5.4% without four-phonon scattering. Four-phonon collisions make 34% of the scattering of those that carry the heat.", "Half of the heat is carried by phonons below 36 cm⁻¹, and nine tenths below 73, in a spectrum that reaches 370 and whose widest gap runs from 292 to 338. Half is carried by free paths of over 5.2 nm, in modes that hold 1.6% of the heat capacity. Half is carried by phonons that are faster than 1.7 km/s, and half by those that live longer than 2.7 ps. These medians follow whichever modes still carry the heat, so more scattering can raise them.", "By frequency, in steps of 20 cm⁻¹ from zero, the shares of the heat are 22, 36, 28, 8, 2, 0, 0, 0, 0 and 1%, with 5% above 200. By branch, counted from the lowest at each wavevector, the first 6 carry 29, 27, 29, 1, 2 and 1%, and the other 21 together 10%.", "These are the 8 modes with the largest shares of the heat on this mesh of 1,331 wavevectors, each with its number of equivalent wavevectors, its frequency, speed and lifetime, and their joint share: branch 3 at q = (1/11, 1/11, 1/11), ×8, 18 cm⁻¹, 3.4 km/s, 8.7 ps, 5.1%; branch 3 at q = (3/11, 1/11, 1/11), ×24, 33 cm⁻¹, 3.1 km/s, 4.0 ps, 4.1%; branch 3 at q = (2/11, 0, 0), ×6, 19 cm⁻¹, 3.0 km/s, 11 ps, 3.6%; branch 2 at q = (1/11, 1/11, 1/11), ×8, 9 cm⁻¹, 1.7 km/s, 16 ps, 2.5%; branch 1 at q = (1/11, 1/11, 1/11), ×8, 9 cm⁻¹, 1.7 km/s, 16 ps, 2.5%; branch 3 at q = (2/11, 2/11, 0), ×12, 29 cm⁻¹, 3.1 km/s, 4.1 ps, 2.4%; branch 1 at q = (3/11, 1/11, 1/11), ×24, 19 cm⁻¹, 1.9 km/s, 5.5 ps, 2.3%; branch 3 at q = (3/11, 3/11, 1/11), ×24, 43 cm⁻¹, 2.9 km/s, 2.7 ps, 2.2%. The modes nearest Γ also stand for the longer waves that the mesh misses, so their shares, and those of the lowest frequencies, depend on the mesh. The four-phonon rates are sampled at random, so the lifetime and share of a mode that is scattered mostly that way can be far off.", "It would be 59% higher without four-phonon scattering, the same with one isotope of each element, and 1% lower by relaxation times, which treat every collision as resisting the flow. Tunnelling between modes gives 28% of it, or 0.15 W/(m K), which is left out of the shares of the heat above. Our own correction for the longest sound waves, which phono3py's mesh samples poorly, gives 6% of the conductivity. In grains of 100 nm, whose walls scatter every phonon, it is 0.49 W/(m K), or 94% as much. That includes 0.15 W/(m K) of tunnelling, which was calculated again with the walls' scattering added to the modes' widths. Of the heat in those grains, tunnelling aside, half is carried below 37 cm⁻¹ and nine tenths below 75, and the lowest three branches carry 84%. Tunnelling isn't calculated again for the mean values without four-phonon scattering and with one isotope of each element, but is held at 0.15 W/(m K).", "By the fitted force constants, the lowest optical mode at Γ is 66 cm⁻¹, with 100% of its kinetic energy on Cl; and the lowest mode of the waves that double the cell, at L, is 38 cm⁻¹, moving the atoms mostly across the wavevector, with 49% of its kinetic energy on Cl, 37% on Rb and 14% on Mn. Under 40 cm⁻¹ the fit can be off by tens of cm⁻¹, and can hide a weak instability. A mode can be low because its atoms are heavy, so these shares needn't show which atom is held most loosely.", "At 600 K its phonons are strongly damped. Heat then also shifts their frequencies, which is left out, and can change the value by a third or more.", "A separate calculation of its harmonic spectrum, by frozen waves, found no imaginary mode at its own wavevectors."]}, "run_times": {"this_property": ["Drawing of randomly displaced supercells: 1 s on 4 vCPUs (AMD EPYC).", "r²SCAN+U+rVV10 single point, 32 runs (spin-polarised): from 24 s (54 atoms, 6 k-points) to 1.9 min (90 atoms, 12 k-points) on 16 vCPUs (AMD EPYC), summing to 24 min.", "PBEsol+U single point, 3 runs (18 atoms, spin-polarised): from 16 s (36 k-points) to 27 s (128 k-points) on 4 vCPUs (AMD EPYC), summing to 66 s.", "PBEsol+U relaxation (18 atoms, 36 k-points, spin-polarised, 4 steps): 10 s on 16 vCPUs (AMD EPYC).", "PBEsol+U single point with band energies (18 atoms, 96 k-points, bands at 39 k-points, spin-polarised): 18 s on 16 vCPUs (AMD EPYC).", "PBEsol+U single point with band energies (18 atoms, 96 k-points, bands at 6 k-points, spin-polarised): 27 s on 4 vCPUs (AMD EPYC).", "PBEsol+U DFPT permittivity and Born charges with their ground state (18 atoms, 96 k-points, 384-point k-mesh for the field's response in a reduced basis, spin-polarised): 4.5 min on 16 vCPUs (AMD EPYC).", "phono3py and FourPhonon, phonon Boltzmann transport with three-phonon scattering and randomly sampled four-phonon processes, after a fit of force constants to given forces (9 atoms, 1,331 three-phonon q-points): 59 s on 16 vCPUs (Intel Xeon).", "Together these used 8.1 vCPU-hours."]}}